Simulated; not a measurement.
{"molecule": "RuI2(CO)3", "what": "The cross section and rate for the ionisation of tricarbonyldiiodoruthenium by electrons, with its polarisability, in the gas", "formula": "C3I2O3Ru", "ligands": {"CO": "carbonyl"}, "about": "Each species is calculated as one molecule in vacuum, in its lowest form found. Molecules are chosen to fill series, and some have never been made.", "series": ["The ions of Ru(CO)3X2, in the gas", "The ions of RuIₙ(CO)3, in the gas", "The ions of RuI2(CO)ₙ, in the gas"], "method": {"structure": "The lowest form found of the neutral, a singlet, from starts that the learned potential OrbMol-v2 proposed. It was relaxed in ωB97X-D3(BJ), in PySCF.", "cross_section": "The binary-encounter-Bethe (BEB) model of Kim and Rudd (Phys. Rev. A 50, 3954), a formula with no fitted constant, on the binding and kinetic energies of Hartree–Fock orbitals from PySCF 2.15.1. Those are in def2-TZVP. The level with the largest share (89%) of the orbital that ωB97X-D3(BJ)'s ion lacks is moved to ωB97M-V's vertical ionisation energy, as is any that lies above that, and the others keep Hartree–Fock's energies, which are often too deep. The rates depend strongly on those levels, so they're rougher than the peak. It's the total over all the ions that a collision gives, but leaves out excitation followed by autoionisation. Orbitals of like energies are listed together. Atoms beyond Ne have that basis uncontracted, and SBKJC core potentials, after Huo and Kim (Chem. Phys. Lett. 319, 576). Ionisation from those cores is left out.", "on_G₀W₀'s_levels": "The same sum, on ωB97X-D3(BJ)'s orbitals in that basis, with their binding energies from PySCF's G₀W₀ (density-fitted, by analytic continuation), and with no level moved. Each estimates a band of the photoelectron spectrum, without spin–orbit coupling, though beyond about 20 eV a real band often breaks up into satellites. Levels that DFT puts deeper than 40 eV only keep DFT's energies, and are marked so. A level's make-up is Löwdin's, in the free atoms' orbitals.", "dipole_and_polarisability": "ωB97M-V without its VV10 term, in PySCF, with all electrons in x2c-TZVPPall and diffuse functions. The polarisability is the electronic part alone, from the dipole in small static fields."}, "checks_against_measurements": ["On 1 measured peak cross section of a transition metal's compound, BEB on Hartree–Fock's levels is off by 0.30 Å² (2.0%), but that is too few to judge. BEB on G₀W₀'s levels is off by 9.7%.", "The rates, and the cross sections away from the peak, aren't checked.", "On 23 measured first photoelectron bands of transition metals' compounds (mostly closed shells), G₀W₀ is off by a mean of 0.25 eV (2.6%) and at most 0.7 eV, which passes the limit of 5% that was set beforehand. Their deeper levels aren't checked.", "On 16 measured polarisabilities (of hydrides, halides, three metallocenes and OsO4), ωB97M-V is off by a mean of 0.31 Å³ (3.6%), which passes the limit of 6% that was set beforehand, as do its trends. It had no case like this one, so this counts as unchecked."], "vertical_ionisation_energy_eV": {"ωB97M-V": 8.52, "PBE0-D3(BJ)": 8.3, "r²SCAN-D4": 8.2, "B2GP-PLYP-D3(BJ)": 8.23}, "Hartree–Fock_orbitals_[binding_eV,kinetic_eV,electrons]": [[9.4, 20.7, 2, "moved to the ionisation energy"], [9.5, 21.7, 2], [10.0, 14.5, 2], [10.3, 13.1, 2], [10.5, 17.2, 2], [12.5, 23.0, 2], [13.8, 64.4, 2], [14.2, 59.0, 4], [17.9, 51.5, 2], [18.8, 53.4, 8], [19.3, 50.7, 4], [19.7, 55.2, 2], [20.4, 51.2, 2], [23.3, 70.5, 4], [23.4, 47.7, 2], [23.6, 10.9, 2], [24.2, 28.5, 2], [42.7, 78.3, 6], [62.7, 59.7, 6], [90.1, 37.2, 2], [311.2, 436.1, 6], [563.6, 794.4, 6]], "BEB_cross_section_Å²": {"10 eV": 0.468, "12 eV": 2.3, "15 eV": 5.25, "20 eV": 9.41, "30 eV": 15.7, "50 eV": 20.5, "70 eV": 21.4, "100 eV": 20.7, "200 eV": 16.5, "500 eV": 9.76, "1000 eV": 5.95}, "its_peak": {"eV": 71, "Å²": 21.4}, "BEB_rate_coefficient_for_Maxwellian_electrons_m³_per_s": {"kT = 2 eV": {"value": 1.1e-15, "with_the_methods'_highest_and_lowest_ionisation_energies": [1.1e-15, 1.2e-15]}, "kT = 3 eV": {"value": 7e-15, "with_the_methods'_highest_and_lowest_ionisation_energies": [7e-15, 7.4e-15]}, "kT = 5 eV": {"value": 3.8e-14, "with_the_methods'_highest_and_lowest_ionisation_energies": [3.8e-14, 3.9e-14]}, "kT = 10 eV": {"value": 1.7e-13, "with_the_methods'_highest_and_lowest_ionisation_energies": [1.7e-13, 1.7e-13]}}, "on_G₀W₀'s_levels": {"G₀W₀_levels_[binding_eV,kinetic_eV,electrons,make-up]": [[8.7, 26.2, 4, "83% I 5p"], [9.4, 15.4, 2, "96% I 5p"], [9.8, 14.1, 2, "93% I 5p"], [10.0, 18.7, 2, "87% I 5p"], [11.4, 63.8, 2, "75% Ru 4d, 22% O 2p"], [11.5, 52.3, 4, "68% Ru 4d"], [11.8, 27.6, 2, "58% I 5p, 32% Ru 4d"], [15.5, 52.0, 2, "38% C 2s, 29% C 2p"], [16.9, 55.2, 6, "59% O 2p, 28% C 2p"], [17.4, 53.3, 8, "58% O 2p, 31% C 2p"], [17.7, 57.7, 2, "38% O 2p"], [20.0, 69.7, 4, "48% O 2p, 22% C 2s"], [20.3, 60.3, 2, "32% O 2p, 26% C 2s"], [20.5, 11.1, 2, "96% I 5s"], [20.8, 12.7, 2, "80% I 5s"], [36.2, 79.5, 6, "57% O 2s"], [55.3, 60.1, 6, "98% Ru 4p", "DFT's"], [78.8, 37.5, 2, "94% Ru 4s", "DFT's"], [284.5, 435.3, 6, "99% C 1s", "DFT's"], [526.6, 793.7, 6, "100% O 1s", "DFT's"]], "BEB_cross_section_Å²": {"10 eV": 0.714, "12 eV": 2.9, "15 eV": 6.46, "20 eV": 11.5, "30 eV": 18.8, "50 eV": 24.1, "70 eV": 24.9, "100 eV": 24.0, "200 eV": 18.9, "500 eV": 11.1, "1000 eV": 6.76}, "its_peak": {"eV": 69, "Å²": 24.9}, "BEB_rate_coefficient_for_Maxwellian_electrons_m³_per_s": {"kT = 2 eV": 1.3e-15, "kT = 3 eV": 8.7e-15, "kT = 5 eV": 4.6e-14, "kT = 10 eV": 2e-13}, "agreement": "Its first level, at 8.68 eV, is 2% below ωB97M-V's vertical ionisation energy without its spin–orbit shift. Its peak is 16% above that on Hartree–Fock's levels, and its rate at kT = 3 eV is 25% above theirs."}, "in_ωB97M-V": {"dipole_moment_D": 0.5, "mean_polarisability_Å³": 23.7}, "atoms_in_ωB97X-D3(BJ)_Å": "Ru 0.000 0.000 0.000; I -0.429 0.300 -2.556; I 0.273 0.471 2.551; C -1.917 -0.359 0.277; O -3.008 -0.584 0.436; C 1.909 0.401 -0.275; O 3.004 0.608 -0.433; C 0.355 -1.778 0.007; O 0.578 -2.892 0.013", "notes_on_the_results": {"doubts": ["The spin–orbit shift, which is only rough for a transition metal's ions, is 0.30 eV for the vertical ionisation energy."]}, "run_times": ["ωB97X-D3(BJ) relaxations of a neutral species, with its vibrations, and its single points in four functionals and with spin–orbit coupling, and its ions at that structure, its Hartree–Fock orbitals and its dipole in small fields, in PySCF (9 atoms): 2,423 s on 16 vCPUs (AMD EPYC).", "ωB97X-D3(BJ) single points of a neutral and its cation, with the neutral's Hartree–Fock orbitals and G0W0 levels, in PySCF (9 atoms): 187 s on 16 vCPUs (AMD EPYC)."]}